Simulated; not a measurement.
{"formula": "BiInSn2S5", "space_group": "Cmc2_1", "property": "dielectric response", "method": {"name": "r²SCAN perturbation theory for the field, and r²SCAN+rVV10 finite displacements for the vibrations, at 0 K", "program": "dft", "known_error": "In our tests of r²SCAN on salts of Pb or Bi, without spin–orbit coupling, the electronic permittivity was typically 26% too low where it was over 10 (6 crystals)."}, "notes": ["r²SCAN can greatly overstate the polar distortion of a salt of Pb or Bi, and the frequencies and the static permittivity may then be well off.", "The indices and the reflectance, at normal incidence, hold well below the gap and above the vibrations, and the polarisability is by Clausius and Mossotti's relation. A single permittivity is a mean over directions, and the single index and the reflectance follow from the mean electronic permittivity. The principal indices are listed lowest first, and the birefringence is their spread.", "Tensors have x along a and y in the plane of a and b, and a Born tensor is that of the atom at its site's listed position, with a row for each direction of the field. An element's sites are numbered in the structure's order.", "The listed frequencies are harmonic, at Γ and transverse, with each degenerate set given once, and a negative one is imaginary. Stability away from Γ wasn't calculated.", "The remaining notes are on the crystal's structure and ground state.", "Without spin–orbit coupling, the gap in r²SCAN+rVV10 of a compound of Pb, Bi or Po can be far wider than the real one, as it is in PbTe and Bi₂Te₃.", "With spin–orbit coupling a gap in r²SCAN+rVV10 is usually too narrow, so it needn't be nearer the real one than the gap without."], "caution": "Some of these results are doubtful; see the notes after them.", "structure": {"cell": {"a": 3.944, "b": 17.639, "c": 12.888}, "sites": [["Bi", "4a", 0, 0.2023, 0], ["In", "4a", 0, 0.4598, 0.4087], ["Sn", "4a", 0, 0.1331, 0.292], ["Sn", "4a", 0, 0.1327, 0.646], ["S", "4a", 0, 0.0361, 0.0248], ["S", "4a", 0, 0.2875, 0.6574], ["S", "4a", 0, 0.3219, 0.3503], ["S", "4a", 0, 0.3567, 0.0042], ["S", "4a", 0, 0.4682, 0.749]], "relaxed_in": "r²SCAN+rVV10", "starting_structure": "a calculated one from the Alexandria database"}, "values": {"static_permittivity": null, "electronic_permittivity": 10.9, "ionic_permittivity": null, "refractive_index": 3.29, "principal_refractive_indices": [3.114, 3.293, 3.468], "birefringence": 0.355, "reflectance_below_the_gap": 0.285, "electronic_polarisability_Å3_per_formula_unit": 41.0, "static_permittivity_tensor": null, "electronic_permittivity_tensor": [[12.0, 0, 0], [0, 9.7, 0], [0, 0, 10.8]], "born_charges_e": [{"site": "Bi", "mean": 5.2, "tensor": [[6.49, 0, 0], [0, 4.67, 0.56], [0, 1.11, 4.44]]}, {"site": "In", "mean": 3.02, "tensor": [[2.89, 0, 0], [0, 3.69, -0.71], [0, -0.61, 2.49]]}, {"site": "Sn1", "mean": 3.83, "tensor": [[5.37, 0, 0], [0, 3.27, 0.03], [0, -0.69, 2.86]]}, {"site": "Sn2", "mean": 3.65, "tensor": [[3.6, 0, 0], [0, 3.93, -0.4], [0, 0.24, 3.43]]}, {"site": "S1", "mean": -2.55, "tensor": [[-2.41, 0, 0], [0, -3.77, 0.11], [0, -0.03, -1.46]]}, {"site": "S2", "mean": -3.66, "tensor": [[-4.58, 0, 0], [0, -2.85, -0.42], [0, -1.01, -3.56]]}, {"site": "S3", "mean": -3.43, "tensor": [[-4.27, 0, 0], [0, -2.24, -0.01], [0, 0.76, -3.77]]}, {"site": "S4", "mean": -3.38, "tensor": [[-3.56, 0, 0], [0, -3.35, -0.29], [0, -0.28, -3.22]]}, {"site": "S5", "mean": -2.69, "tensor": [[-3.53, 0, 0], [0, -3.34, -0.17], [0, -0.22, -1.21]]}], "infrared_active_frequencies_cm-1": [-17, 32, 38, 40, 48, 51, 57, 59, 60, 64, 64, 70, 77, 88, 100, 107, 108, 115, 125, 129, 159, 161, 169, 176, 190, 193, 204, 216, 218, 225, 236, 247, 251, 254, 259, 276, 278, 285, 285, 300, 334, 346], "permittivity_that_each_adds": null, "other_optical_frequencies_cm-1": [-6, 34, 54, 69, 127, 169, 173, 211, 301], "highest_polar_longitudinal_frequency_cm-1": 349}, "ground_state": {"method": "r²SCAN+rVV10", "program": "dft", "energy_above_hull_meV_per_atom": 62, "magnetic_order": "none"}, "notes_on_the_results": {"notes": ["Light that passes straight through the layers has indices of 3.293 and 3.468, which differ by 0.176. The least direct gap is only 1.47 eV in r²SCAN+rVV10, whose gaps are usually too narrow, and spin–orbit coupling is left out, so the electronic permittivity and the figures that follow from it may be far off.", "The static permittivity is too unsure to count as a result. A polar vibration, at 17i cm⁻¹, is too near zero to tell whether the crystal would distort, since for such a vibration a real frequency under 20 cm⁻¹ can't be told from an imaginary one. From the electrons and the real vibrations alone, the static permittivity would be 59.8 along a, 42.9 along b and 31.4 along c, with a mean of 44.7. That leaves out a polar vibration that came out imaginary or at zero, so a real crystal's value may be far higher for a field along that vibration's dipole.", "The lowest optical vibration's kinetic energy is 85% Sn and 11% S, and the highest one's 78% S and 22% In.", "By site, the lowest vibration's kinetic energy is 75% Sn1 and 10% Sn2."]}, "run_times": {"this_property": ["r²SCAN+rVV10 finite-difference Γ-point phonons with their ground state (18 atoms, 81 k-points): 8.1 min on 16 vCPUs (Intel Xeon).", "r²SCAN DFPT permittivity and Born charges with their ground state (18 atoms, 81 k-points, further k-points of its own for the field's response): 2.3 min on 16 vCPUs (Intel Xeon).", "Together these used 2.8 vCPU-hours."]}}